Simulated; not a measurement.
{"formula": "BaMnAsO6", "space_group": "P312", "property": "lattice thermal conductivity", "of": {"temperature_K": 300}, "method": {"name": "the phonons' Boltzmann equation with three-phonon, four-phonon and isotope scattering but none by electrons or spins, and wave-like tunnelling between branches, on forces from r²SCAN+U", "program": "The DFT code, phono3py 4.13 and FourPhonon 1.3, with our own scripts for the force constants", "known_error": "In our test on six metals, against the lattice's part in published calculations that have the electrons' scattering, three came within 15% and three were about 2 to 4 times too high, and four carbides and nitrides that we checked for their high values were 4 to 9 times too high."}, "notes": ["The crystal is taken as perfectly ordered, and any mixing of its elements on one kind of site, as in a solid solution, would usually lower the conductivity, and greatly if their masses differ widely.", "The conductivity is a mean over directions, for the perfect lattice as it is at 0 K, whether or not that survives to this temperature.", "The force constants were fitted to the forces in 158 randomly displaced supercells, without the long-range forces of Born charges, which need a gap.", "The forces are those of the ferromagnetic state that was calculated, at 0 K. Heat that the spins carry is left out, and so is their scattering of phonons. That scattering would lower the lattice's part, above all where the spins are disordered.", "The strongest bonds set the cubic forces' share, which says little of a loosely held atom.", "The carriers' medians are weighted by the heat that each mode carries, and that of the free path needn't be the product of the other two. These medians follow whichever modes still carry the heat, so more scattering can raise them.", "Branches are counted from the lowest at each wavevector.", "The phonons' mesh has 1,089 wavevectors, and a listed mode's share of the heat is that of all its equivalent wavevectors together. The modes nearest Γ also stand for the longer waves that the mesh misses, so their shares, and those of the lowest frequencies, depend on the mesh.", "Tunnelling between branches is in the conductivity, and is left out of the shares of the heat and of the medians.", "The heat capacity and the diffusivity too are the vibrations' alone.", "The supercells' electrons are smeared by 0.2 eV, which weakens any anomaly that comes from the Fermi surface.", "Wavevectors q are in the reciprocal axes of the conventional cell.", "The remaining notes are on the crystal's structure and ground state.", "r²SCAN+U can choose the wrong magnetic order, or give one to a crystal that really has none."], "caution": "Some of these results are doubtful; see the notes after them.", "structure": {"cell": {"a": 4.936, "c": 5.832}, "sites": [["Ba", "1a", 0, 0, 0], ["Mn", "1d", "1/3", "2/3", 0.5], ["As", "1f", "2/3", "1/3", 0.5], ["O", "6l", 0.394, 0.0072, 0.3193]], "relaxed_in": "r²SCAN+U (U = 1.7 eV on Mn)", "starting_structure": "a calculated one from the Alexandria database"}, "values": {"conductivity_W_per_m_K": 4.4, "conductivity_by_axis_W_per_m_K": {"a": 5.0, "b": 5.0, "c": 3.2}, "isotopically_pure_conductivity_W_per_m_K": 4.4, "conductivity_in_100_nm_grains_W_per_m_K": 3.4, "conductivity_by_axis_within_one_100_nm_grain_W_per_m_K": {"a": 4.1, "b": 4.1, "c": 2.1}, "frequency_below_which_heat_is_carried_in_100_nm_grains_cm-1": {"50%": 68, "90%": 189}, "percent_of_heat_by_the_lowest_three_branches_in_100_nm_grains": 69, "lattice_thermal_diffusivity_mm2_per_s": 1.9, "isochoric_heat_capacity_MJ_per_m3_K": 2.28, "heat_carriers": {"median_free_path_nm": 18, "median_speed_km_per_s": 2.7, "median_lifetime_ps": 7.7, "percent_of_heat_capacity_that_carries_half_the_heat": 2.0}, "frequency_below_which_heat_is_carried_cm-1": {"50%": 60, "90%": 158}, "percent_of_heat_by_frequency_cm-1": {"0 to 50": 34, "50 to 75": 32, "75 to 100": 11, "100 to 125": 5, "125 to 150": 5, "150 to 175": 3, "175 to 200": 3, "200 to 225": 1, "over 225": 5}, "percent_of_heat_by_branch": {"1": 25, "2": 24, "3": 27, "4": 3, "5": 5, "6": 7, "7 to 27": 9}, "modes_that_carry_the_most_heat": [{"branch": 3, "at": "q = (1/11, 0, 0)", "equivalent_wavevectors": 6, "frequency_cm-1": 44, "speed_km_per_s": 5.5, "lifetime_ps": 24, "percent_of_heat": 6.0}, {"branch": 2, "at": "q = (1/11, 0, 1/9)", "equivalent_wavevectors": 12, "frequency_cm-1": 30, "speed_km_per_s": 3.1, "lifetime_ps": 37, "percent_of_heat": 4.8}, {"branch": 3, "at": "q = (1/11, 0, 1/9)", "equivalent_wavevectors": 12, "frequency_cm-1": 52, "speed_km_per_s": 5.2, "lifetime_ps": 13, "percent_of_heat": 4.7}, {"branch": 3, "at": "q = (0, 0, 1/9)", "equivalent_wavevectors": 2, "frequency_cm-1": 34, "speed_km_per_s": 5.1, "lifetime_ps": 60, "percent_of_heat": 4.1}, {"branch": 1, "at": "q = (1/11, 0, 1/9)", "equivalent_wavevectors": 12, "frequency_cm-1": 25, "speed_km_per_s": 3.5, "lifetime_ps": 16, "percent_of_heat": 2.6}, {"branch": 2, "at": "q = (1/11, 0, 0)", "equivalent_wavevectors": 6, "frequency_cm-1": 25, "speed_km_per_s": 3.5, "lifetime_ps": 14, "percent_of_heat": 1.4}, {"branch": 3, "at": "q = (1/11, 0, 2/9)", "equivalent_wavevectors": 12, "frequency_cm-1": 71, "speed_km_per_s": 3.8, "lifetime_ps": 8.4, "percent_of_heat": 1.3}, {"branch": 2, "at": "q = (2/11, 0, 1/9)", "equivalent_wavevectors": 12, "frequency_cm-1": 49, "speed_km_per_s": 3.2, "lifetime_ps": 10, "percent_of_heat": 1.1}], "heat_capacity_weighted_anharmonic_linewidth_percent_of_frequency": 2.3, "cubic_forces_at_classical_thermal_displacements_percent_of_harmonic": 17, "four_phonon_percent_of_heat_carrying_phonons_scattering": 5, "tunnelling_percent_of_conductivity": 5}, "ground_state": {"method": "r²SCAN+U", "program": "dft", "energy_above_hull_meV_per_atom": 121, "magnetic_order": "ferromagnetic"}, "notes_on_the_results": {"notes": ["In r²SCAN+U the crystal has no gap, or one of under 0.1 eV. Heat that electrons carry, which is most of a good metal's, is left out, and so is their scattering of phonons. In our test, InAs, InSb and black phosphorus, whose calculated gaps are under 0.1 eV, came within 13% of their measured conductivities. Cu, TiC and θ-TaN came within 15% of the lattice's part in published calculations that have that scattering, but W was 4 times as high. Al was about 2 to 3.5 times as high as published even without it. TiN, HfN, TaC and NbC, which were checked for their high values, were 4 to 9 times as high as published lattice parts.", "The conductivity would be 5% higher without four-phonon scattering, and unchanged in the relaxation-time approximation.", "Our own correction for the longest sound waves, which phono3py's mesh samples poorly, gives 10% of the conductivity.", "The grains' walls are taken to scatter every phonon. The conductivity in grains includes 0.24 W/(m K) of tunnelling, which was calculated again with the walls' scattering added to the modes' widths. The values by axis within one grain include tunnelling.", "Tunnelling isn't calculated again for the mean values without four-phonon scattering and with one isotope of each element, but is held at 0.24 W/(m K).", "By the fitted force constants, the lowest optical mode at Γ is 93 cm⁻¹, moving the atoms mostly perpendicular to c, with 62% of its kinetic energy on Ba, 18% on O and 13% on As; and the lowest mode of the waves that double the cell, at L, is 46 cm⁻¹, moving the atoms mostly perpendicular to c, with 36% of its kinetic energy on Ba, 33% on O, 18% on As and 13% on Mn. A mode can be low because its atoms are heavy, so these shares needn't show which atom is held most loosely.", "A separate calculation of its harmonic spectrum, by frozen waves, found no imaginary mode at its own wavevectors.", "The remaining notes are on the crystal's structure and ground state.", "The Mn ions lie on a symmetry axis and, by a rough count from the net moment, may have their d level partly filled, and no run started from a Jahn–Teller distortion that alternates from ion to ion. So r²SCAN+U could have missed a gap that needs such a distortion, or an order of the orbitals or charges.", "The crystal comes out as a metal with its U, which suits insulators: a U favours moments, and an order of charges or orbitals that would open a gap can be missed."]}, "run_times": {"this_property": ["Drawing of randomly displaced supercells: 2 s on 4 vCPUs (AMD EPYC).", "r²SCAN+U single point, 162 runs (spin-polarised): from 17 s (27 atoms, 45 k-points) to 1.8 min (45 atoms, 48 k-points) on 16 vCPUs, summing to 1.7 h.", "phono3py and FourPhonon, phonon Boltzmann transport with three-phonon scattering and randomly sampled four-phonon processes, after a fit of force constants to given forces (9 atoms, 1,089 three-phonon q-points): 4.2 min on 16 vCPUs (Intel Xeon).", "Together these used 29 vCPU-hours."]}}